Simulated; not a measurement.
{"subject": "InGaZnO₄ with Hf on 6.25% of the Ga sites (7.7×10²⁰ cm⁻³)", "series": ["Dopants on 6.25% of the Ga sites of InGaZnO₄ (7.7×10²⁰ cm⁻³)", "Hf on Ga in InGaZnO₄"], "host": {"name": "InGaZnO₄", "space_group": "R3m", "conventional_vectors_ang": {"a": [-1.655, 2.867, 0.0], "b": [3.311, 0.0, 0.0], "c": [0.0, 0.0, -25.765]}, "about": "Its lattice was relaxed beforehand in our DFT code, with r²SCAN. It's a crystal with its Ga and Zn in separate layers. Real IGZO has those mixed, and in transistors is mostly amorphous.", "conduction_edge_at": "Γ", "valence_edge_at": "0.33 of the way from Γ to Z"}, "cell": {"about": "One neutral dopant in a periodic cell with the undoped lattice, so the dopants form an ordered array, all of them substitutional, with no pairs, clusters or compensating defects. It doesn't show whether so much can be dissolved, or how much of it would be active in a real sample. In particular, one neutral dopant can't form a negative DX centre by taking another's electron.", "formula": "Zn16In16Ga15O64Hf", "nearest_dopants_apart_ang": 11.5, "vectors_ang": [[-6.621, 3.823, 8.588], [6.621, 3.823, 8.588], [0.0, 7.646, -8.588]]}, "structure": {"method": "r²SCAN in VASP 6.6.1 (our patched build), on a k-mesh of 3×3×3, through Γ, with our own optimiser. PBEsol first relaxed 6 starts with no symmetry in a cell of 63 atoms: the dopant on its site, with its neighbours moved out or in, with a bond broken in either of two ways, and shaken. r²SCAN then relaxed the lowest few there, each with the symmetry that it nearly had, and the best once more with no symmetry and a bond stretched. The lowest, and up to three others that might be lower at this concentration, were then relaxed in this cell. A form with less symmetry is taken only if it's lower by about 0.03 eV. In r²SCAN, a dopant whose valence differs from the replaced atom's began with a moment, and unless one is given lost it, or was lower without it. A hybrid's own relaxation, which wasn't run, might trap a carrier that this leaves free.", "site": "Ga site, beside 5 O", "point_group": "3m", "keeps_the_site's_symmetry": true, "dopant's_move_ang": 0.01, "bonds_ang": ["O 1.970", "O 1.970", "O 1.970", "O 2.043", "O 2.057"], "the_replaced_atom's_bonds_ang": ["O 1.911", "O 1.911", "O 1.911", "O 1.954", "O 1.971"], "atoms_near_the_dopant_ang": ["Hf 0.000 0.000 0.000", "O -1.706 0.985 0.004", "O 0.000 -1.970 0.004", "O 1.706 0.985 0.004", "O 0.000 0.000 2.043", "O 0.000 0.000 -2.056", "Zn -1.703 0.983 -2.590", "Zn 0.000 -1.967 -2.590", "Zn 1.703 0.983 -2.590", "Ga 1.677 2.916 0.022", "Ga 3.364 -0.006 0.022", "Ga -1.687 -2.911 0.022", "Ga -1.678 2.916 0.022", "Ga -3.364 -0.006 0.022", "Ga 1.687 -2.911 0.022", "In -1.673 0.966 3.121", "In 0.000 -1.931 3.121", "In 1.672 0.966 3.121", "O 0.000 3.824 -0.003", "O -3.312 -1.912 -0.003", "O 3.312 -1.912 -0.003", "O 1.660 2.859 -1.946", "O 1.650 2.848 1.970", "O -1.646 -2.867 -1.946", "O -1.641 -2.853 1.970", "O -1.660 2.859 -1.946", "O -1.650 2.848 1.970", "O -3.306 0.008 -1.946", "O -3.291 0.005 1.970", "O 1.646 -2.867 -1.946", "O 1.641 -2.853 1.970", "O 3.306 0.008 -1.946", "O 3.291 0.005 1.970"]}, "lattice_strain": {"method": "r²SCAN in VASP 6.6.1 (our patched build): the doped cell's stress, less the undoped cell's and corrected for the plane waves' cutoff and the forces left on its atoms, over the host's stiffness. This is the strain that would free the cell, to first order, averaged over the dopant's orientations. It includes the free carriers' own effect. The bands below are at the undoped lattice, and the gap's further change is the undoped host's under this strain, in r²SCAN.", "known_error": "Against measured lattices, for 17 dopants in Si, Ge, diamond, GaAs, GaSb and two oxides, the median error in the strain over the dopants' density was 0.25 Å³, or 9%, with every sign right, which passed our check. In those oxides, Nb's in SrTiO₃ was 1% too large, and Sn's in In₂O₃ 37% too small. It has no layered host.", "mean_linear_strain_percent": 0.323, "by_axis_percent": {"across c": 0.33, "along c": 0.311}, "linear_strain_over_the_dopants'_density_ang3": 4.22, "gap's_further_change_eV": -0.037}, "bands": {"method": "Each method is a self-consistent run in VASP 6.6.1 (our patched build) on the structure above, with a Gaussian smearing of 0.08 eV and no spin–orbit coupling. Our own script unfolds its orbitals by projecting them on the host's Bloch states. A doped cell's band edge is where most of the weight of the host's edge state has gone, so the dopant's own states may lie in the gap beyond it. Where the dopant splits degenerate states, an edge or valley is the mean of those that fold onto one k-point of the cell. Changes are from the same cell with no dopant, and an edge's own shift is against the mean potential at the cores of the host's atoms beyond the dopant's neighbours. A share on an atom is that of the weight within all the atoms' spheres. Carriers count as free where over half of their orbital (or 35%, if that gives a whole number of them) lies on the host's few states nearest the edge, or nearly all on its nearest dozen, and the edge itself holds some. Two filled orbitals that share one such state evenly count as one. The plane waves reach 430 eV, with the PAW files Ga_d_GW, Hf_pv, In_d_GW, O_GW and Zn_GW. The undoped host's Fermi surface for that many carriers comes from fine k-meshes of its primitive cell, in the same method, at 0 K, and gives the rigid bands' values. The unfolded band's shift and slope at one pair of k-points then give the values with the dopant, and those with the same carriers in a uniform background in its place. Those points lie away from the array's Bragg planes, on HSE06's surface for the nearest of 0.5, 1, 2 or 3 carriers in the cell. An ordered array also slows an orbital just by mixing in the host's states that it folds nearby, as a random alloy wouldn't. So the slope is divided by that which the same mixture of up to 14 of the nearest would have in the rigid bands. The Fermi level and the edges keep the array's repulsion between those states, except among nearly level ones, whose mean is taken. The optical mass is ne²/ε₀ωp², with ωp unscreened, so a measured plasma edge lies lower by about √ε∞. It has no enhancement by phonons. None of these functionals has the carriers' dynamical screening, which narrows a real doped crystal's gap, and only the hybrid has part of their exchange. The absorption edge is the lowest vertical transition that the carriers don't block, whether or not it's allowed, with no excitons or band tails. The band that holds no carriers is taken to shift as its edge does. The array folds host states near the conduction edge onto each other, and the dopant's self-consistent potential mixes them. The scattering potential is the root-mean-square matrix element between those that first become nearly level, about 1.09 eV from the edge and 0.60 Å⁻¹ apart, times the cell's volume. Where a second band is nearly level at the same wavevector, the mean includes the element with it too, which may be zero by symmetry. In the Born approximation the rate of scattering between them goes as its square. It isn't a mobility, and says nothing of scattering between other states. It's left out where the dopant mixes them strongly with further levels. Levels are from the doped cell's valence edge, and their ranges are over the k-points that were run. The dopant's own are the states with over a quarter of their weight on it, within the energies that were looked at.", "known_error": "The masses missed our check against measured plasma energies: for 10 pairs of host and dopant, HSE06's median error was 32%, and the meta-GGAs' 19 to 34%. In HSE06, Mo in In₂O₃ got no mass, and counts as a miss. P in Ge was within 1%, Sn in In₂O₃ about 10% too light, C in GaAs 45% too heavy, and Nb in SrTiO₃ 65% too light. Two labs' masses for Al in ZnO themselves differ by a factor of 1.8. The rise of the absorption edge, or of the Fermi level over the valence edge, missed our check: for 10 donors in oxides and GaN, HSE06's was always above the measured one, by a median of 0.24 eV, or 82%, and the meta-GGAs' by 0.23 to 0.29 eV. It had the right order in 39 of the 41 pairs of one lab's samples that differ by over 0.05 eV. The gap's narrowing by carriers missed our check: for Si in β-Ga₂O₃ and Zn in GaAs, HSE06 gave only about 12% of that inferred from measurements, and the meta-GGAs about 5%. In our tests on F in ZnO and Al in Si, a cutoff of 620 eV with finer grids moved the meta-GGAs' change of gap, Fermi level and mass by at most 1%. For Al in 54 atoms of Si, a finer k-mesh moved HSE06's by 3%, 1% and under 1%. The array's shape matters. For 147 dopants in two shapes of cell, scaled to one concentration, r²SCAN's change of gap differed by a median of 0.012 eV (28% of it), and for one in ten by over 0.04 eV, or more than its own size. Between two shapes of cell, for 120 donors and acceptors in r²SCAN, the dopant's effect on the Fermi level differed by a median of 0.006 eV (2% of its depth), and for one in ten by over 0.04 eV (9%). Its effect on the mass differed by under 4% of the mass for nine in ten.", "r²SCAN, a meta-GGA": {"k_mesh": "3×3×3, through Γ", "spin": "It was run without spin.", "outcome": "Each dopant gives 1 free electron to the host's conduction band, or 7.7×10²⁰ cm⁻³.", "undoped_gap_eV": 1.746, "gap_change_eV": 0.047, "conduction_edge": {"shift_eV": 0.021, "weight_kept_percent": 99, "on_the_dopant_percent": 0.7}, "valence_edge": {"shift_eV": -0.026, "weight_kept_percent": 96, "on_the_dopant_percent": 0.1}, "free_electrons": {"with_the_dopant": {"fermi_level_above_the_conduction_edge_eV": 0.977, "fermi_level_above_the_valence_edge_eV": 2.77, "absorption_edge's_rise_eV": 1.026, "optical_mass_in_electron_masses": 0.396, "unscreened_plasma_energy_eV": 1.63}, "undoped_in_a_uniform_background": {"gap_change_eV": -0.001, "fermi_level_above_the_conduction_edge_eV": 1.003, "absorption_edge's_rise_eV": 1.003, "optical_mass_in_electron_masses": 0.389, "unscreened_plasma_energy_eV": 1.65}, "undoped_with_rigid_bands": {"fermi_level_above_the_conduction_edge_eV": 1.0, "absorption_edge's_rise_eV": 1.001, "optical_mass_in_electron_masses": 0.39, "optical_mass_by_axis": {"across c": 0.388, "along c": 0.394}, "unscreened_plasma_energy_eV": 1.65, "states_at_the_fermi_level_per_eV_cm3": 1.5e+21}}, "band_at_the_fermi_surface": {"slope_over_the_undoped_band's": 0.98, "with_only_the_seven_nearest_put_down_to_the_array": 0.98, "with_the_array's_own_slowing": 0.98, "weight_kept_percent": 99, "on_the_dopant_percent": 0.6, "mostly_in_its_shell": "s", "on_the_replaced_atom_when_undoped_percent": 1.0}, "scattering_potential_for_electrons_eV_ang3": 31.0}, "TASK, a meta-GGA made for band gaps": {"k_mesh": "3×3×3, through Γ", "spin": "It was run without spin.", "outcome": "Each dopant gives 1 free electron to the host's conduction band, or 7.7×10²⁰ cm⁻³.", "undoped_gap_eV": 2.672, "gap_change_eV": 0.024, "conduction_edge": {"shift_eV": -0.006, "weight_kept_percent": 99, "on_the_dopant_percent": 0.7}, "valence_edge": {"shift_eV": -0.03, "weight_kept_percent": 96, "on_the_dopant_percent": 0.1}, "free_electrons": {"with_the_dopant": {"fermi_level_above_the_conduction_edge_eV": 0.903, "fermi_level_above_the_valence_edge_eV": 3.6, "absorption_edge's_rise_eV": 0.93, "optical_mass_in_electron_masses": 0.405, "unscreened_plasma_energy_eV": 1.61}, "undoped_in_a_uniform_background": {"gap_change_eV": -0.023, "fermi_level_above_the_conduction_edge_eV": 0.925, "absorption_edge's_rise_eV": 0.905, "optical_mass_in_electron_masses": 0.398, "unscreened_plasma_energy_eV": 1.63}, "undoped_with_rigid_bands": {"fermi_level_above_the_conduction_edge_eV": 0.918, "absorption_edge's_rise_eV": 0.921, "optical_mass_in_electron_masses": 0.401, "optical_mass_by_axis": {"across c": 0.396, "along c": 0.413}, "unscreened_plasma_energy_eV": 1.62, "states_at_the_fermi_level_per_eV_cm3": 1.5e+21}}, "band_at_the_fermi_surface": {"slope_over_the_undoped_band's": 0.99, "with_only_the_seven_nearest_put_down_to_the_array": 0.99, "with_the_array's_own_slowing": 0.99, "weight_kept_percent": 99, "on_the_dopant_percent": 0.6, "mostly_in_its_shell": "s", "on_the_replaced_atom_when_undoped_percent": 1.1}, "scattering_potential_for_electrons_eV_ang3": 34.0, "dopant's_own_levels": [{"shell": "d", "lies": "in the conduction band", "mean_eV": 6.19, "range_eV": [6.01, 6.43], "filled_percent": 0, "on_the_dopant_percent": 44}], "energies_looked_at_eV": [-1.1, 6.2]}, "LAK, a meta-GGA made for gaps and bonding": {"k_mesh": "3×3×3, through Γ", "spin": "It was run without spin.", "outcome": "Each dopant gives 1 free electron to the host's conduction band, or 7.7×10²⁰ cm⁻³.", "undoped_gap_eV": 1.978, "gap_change_eV": 0.054, "conduction_edge": {"shift_eV": 0.027, "weight_kept_percent": 99, "on_the_dopant_percent": 0.7}, "valence_edge": {"shift_eV": -0.027, "weight_kept_percent": 96, "on_the_dopant_percent": 0.1}, "free_electrons": {"with_the_dopant": {"fermi_level_above_the_conduction_edge_eV": 0.949, "fermi_level_above_the_valence_edge_eV": 2.981, "absorption_edge's_rise_eV": 1.005, "optical_mass_in_electron_masses": 0.4, "unscreened_plasma_energy_eV": 1.63}, "undoped_in_a_uniform_background": {"gap_change_eV": 0.01, "fermi_level_above_the_conduction_edge_eV": 0.973, "absorption_edge's_rise_eV": 0.984, "optical_mass_in_electron_masses": 0.393, "unscreened_plasma_energy_eV": 1.64}, "undoped_with_rigid_bands": {"fermi_level_above_the_conduction_edge_eV": 0.971, "absorption_edge's_rise_eV": 0.973, "optical_mass_in_electron_masses": 0.393, "optical_mass_by_axis": {"across c": 0.39, "along c": 0.399}, "unscreened_plasma_energy_eV": 1.64, "states_at_the_fermi_level_per_eV_cm3": 1.5e+21}}, "band_at_the_fermi_surface": {"slope_over_the_undoped_band's": 0.98, "with_only_the_seven_nearest_put_down_to_the_array": 0.98, "with_the_array's_own_slowing": 0.98, "weight_kept_percent": 99, "on_the_dopant_percent": 0.6, "mostly_in_its_shell": "s", "on_the_replaced_atom_when_undoped_percent": 1.0}, "scattering_potential_for_electrons_eV_ang3": 28.0}, "no_result": {"HSE06": "It wasn't run in this cell."}, "agreement": "The methods agree on the number of free carriers. At the undoped lattice the gap widens in r²SCAN, TASK and LAK. Against the rigid bands', the optical mass changes by no more than 8% in r²SCAN, TASK and LAK."}, "run_times": ["PBEsol relaxation of a doped cell in VASP, 6 runs (63 atoms): 485 to 1,662 s each on 8 vCPUs (AMD EPYC).", "r²SCAN relaxation of a doped cell in VASP, 8 runs (63 to 112 atoms): 340 to 5,617 s each on 32 vCPUs (AMD EPYC, Intel Xeon).", "r²SCAN bands of the doped cell in VASP (112 atoms): 1,230 s on 32 vCPUs (Intel Xeon).", "r²SCAN bands of the undoped cell in VASP (112 atoms): 1,329 s on 32 vCPUs (Intel Xeon).", "r²SCAN bands of the undoped cell with carriers in a uniform background in VASP (112 atoms): 1,928 s on 32 vCPUs (AMD EPYC).", "TASK bands of the doped cell in VASP (112 atoms): 3,019 s on 32 vCPUs (AMD EPYC).", "TASK bands of the undoped cell in VASP (112 atoms): 3,031 s on 32 vCPUs (AMD EPYC).", "TASK bands of the undoped cell with carriers in a uniform background in VASP (112 atoms): 2,335 s on 32 vCPUs (AMD EPYC).", "LAK bands of the doped cell in VASP (112 atoms): 1,729 s on 32 vCPUs (AMD EPYC).", "LAK bands of the undoped cell in VASP (112 atoms): 1,080 s on 32 vCPUs (Intel Xeon).", "LAK bands of the undoped cell with carriers in a uniform background in VASP (112 atoms): 1,717 s on 32 vCPUs (AMD EPYC).", "r²SCAN stress of the doped cell in VASP (112 atoms): 2,509 s on 32 vCPUs (AMD EPYC).", "r²SCAN stress of the undoped cell in VASP (112 atoms): 1,818 s on 32 vCPUs (AMD EPYC)."]}